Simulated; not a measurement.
{"formula": "Ti2GaN", "space_group": "P6_3/mmc", "property": "the elastic constants, and the bulk, shear and Young's moduli", "method": {"name": "small strains, starting from the crystal as relaxed in PBE", "program": "our DFT code", "run_in": "PBE", "as_run": ["Our DFT code strained the relaxed crystal, in PBE."], "in_general": "The cell is strained slightly along each independent direction, its atoms are relaxed, and the elastic constants are read from the stresses, in the ground state's own method and magnetic order. The moduli are Hill's means for a dense polycrystal at 0 K. They say how a perfect crystal gives at first, and nothing of when it yields or breaks. Our DFT code, VASP or ABINIT gives the forces and stresses, and our own scripts fit the constants to them. Outside our DFT code they also relax the atoms, and they correct VASP's stress for its cutoff."}, "notes": ["Our DFT code strained the relaxed crystal, in PBE."], "values": {"bulk_modulus_in_GPa": 158, "shear_modulus_in_GPa": 110, "Young's_modulus_in_GPa": 267}, "structure": {"cell": {"a": 3.012, "c": 13.343}, "sites": [["Ti", "4f", "1/3", "2/3", 0.5863], ["Ga", "2c", "1/3", "2/3", 0.25], ["N", "2a", 0, 0, 0]], "relaxed_in": "PBE", "starting_structure": "a calculated one from the Materials Project"}, "notes_on_the_results": {"notes": ["Elastic constants in GPa (atoms relaxed under strains of about 2%, x along a and y in the plane of a and b): C₁₁ = 299, C₁₂ = 77.2, C₁₃ = 97.7, C₃₃ = 278, C₄₄ = 120.", "A polycrystal, by Hill's mean: bulk modulus 158 GPa, shear modulus 110 GPa, Young's modulus 267 GPa, Poisson's ratio 0.22."]}, "run_times": {"this_calculation": ["Our DFT code, PBE relaxation in a fixed cell for the elastic constants, 4 runs (8 atoms, 2,420 k-points): from 12 s (3 steps) to 69 s (5 steps) on 16 vCPUs, summing to 2.2 min."]}}